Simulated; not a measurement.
{"property": "formation energy and charge levels of a defect in a 2D semiconductor or insulator", "host": "monolayer GaSe (GaSe type)", "formula": "GaSe", "defect": "an adatom of Hf", "symbol": "Hf_ad", "series": ["Adatoms on monolayer GaSe, with what is put in changing", "Monolayers with Hf as an adatom, with the host changing"], "method": "Plane-wave PAW DFT in our DFT code, on a free-standing monolayer that repeats only in its plane, with no symmetry and no vibrations. r²SCAN+rVV10 made 111 rough relaxations in a cell of 48 sites at one k-point, from different sites, remade bonds, random moves and net spins, and from the lowest neutral shapes among 120 relaxations in a learned potential. The search had no starts from the learned potential PET-MAD. In 3,051 other cases its starts gave a neutral form over 0.1 eV (4% of a typical gap) below the other first starts' in 1.0%, and such a form of another defect in 2.4%. That test covered only neutral states. r²SCAN+rVV10 relaxed the lowest few at each charge in the main cell of 144 sites at Γ, and HSE06, which has no dispersion here, relaxed the lowest few of those, and each charge's shape at the next. r²SCAN+rVV10 also tried HSE06's lowest. rev-vdW-DF2 relaxed only r²SCAN+rVV10's lowest, or failing that HSE06's. Each of these three functionals has its own lattice, which is held. Forces were brought under 0.025 eV/Å. The charges from −2 to +2 were tried. The screened hybrid is a single point on HSE06's structure. It is r²SCAN with a share of exact exchange that follows the sheet's calculated screening, from 13% at short range to 100% at long range. Spin–orbit coupling is only in the values that name it, which are single points with any moment along the normal. Each listed charge's lowest state in the main cell was tested by our DFT code's search for lower electronic states. A charged cell is corrected to a lone defect by our own form of the dielectric-slab correction (after Komsa and others, Phys. Rev. X 4, 031044), with r²SCAN+rVV10's static polarisabilities and the far atoms' potentials.", "lab_check_and_known_error": "This kind missed its lab check for levels, sites and ionisation energies, and passed it for the type of doping. The levels were measured by tunnelling in Mo and W dichalcogenides on substrates, while these sheets are free, and are themselves uncertain by 0.1 to 0.35 eV. With spin–orbit shifts added, HSE06's one-electron levels missed 21 measured depths by 0.30 eV on average (14% of the gap, against a mark of 10%), mostly by being shallower, and ordered 87% of clearly different pairs rightly. Its charge transition levels missed 12 by 0.29 eV (15%), the screened hybrid's by 0.27 (14%), and both ordered only 55% rightly. HSE06 had the measured type of doping in 24 of 26 cases, and the site, shape or spin in 10 of 14, some of them measured on thicker crystals, and two hosts' ionisation energies missed by 3% on average. Before doubtful measurements were set aside those were 25 of 29, 10 of 15 and, for three hosts, 6%. No formation energy was checked against a measurement. In r²SCAN+rVV10, and mostly in Mo and W dichalcogenides, a cell about twice as large moved formation energies and levels by 0.02 eV on average (under 1% of the mean energy or gap), though a shallow carrier's can move by 0.2. In that functional VASP repeated 49 formation energies to 0.02 eV on average (0.7% of their mean size), and 99 levels to under 0.01 eV (0.3% of the gap). In 59 cases from across this kind, a search with three times the starts found an HSE06 state that was over 0.1 eV lower (4% of a typical gap) at 10 of 195 charges, by up to 0.85 eV, though at none in a Mo or W dichalcogenide.", "definitions": "A defect counts as named while its guests stay near their sites and no other atom leaves its own by most of a bond. Other defects of the same atoms, such as swaps, weren't searched in full. Charge transition levels are thermodynamic, between the lowest shapes and spins found at each charge, and include the weakly screened energy of charging a sheet in vacuum. Of the band gaps, only the screened hybrid's and G₀W₀'s have that energy too, so a level just beyond another method's edge (a negative depth) can be inside a free sheet's gap. The screened hybrid's depths can be a few tenths of an eV too large, as its gap is mostly wider than G₀W₀'s and lacks spin–orbit coupling. A substrate or a dielectric would narrow the gap, and make donors and acceptors shallower. A carrier spreads over the cell if its mean weight on the outer half of the atoms is over 60% of that on all. A charge that is only such a carrier isn't counted, and a method that doesn't hold a charge has no value for its levels. A defect that is positive at mid-gap acts as a donor, and one that is negative as an acceptor, while a neutral one may still be a deep trap. There two charges are given where a level lies within 0.1 eV, and a neutral defect's spread carrier counts as given up. The screening length is 2π times the in-plane polarisability. One-electron levels are Kohn–Sham eigenvalues above that method's valence band, aligned by the far atoms with no charge correction. They're among the ten bands on either side of the last filled one, less those that spread over the cell. Without spin or spin–orbit coupling each holds two electrons. HSE06's solid reservoirs have r²SCAN+rVV10's cells, which are scaled to its own minimum unless they hold layers, chains or molecules. In a limit that is rich in one of the host's elements, the monolayer sets the other's, and no further compound is considered. A method in which the monolayer is unstable against its elements has no such limits. Heights count from the bent sheet, and nearest atoms are in Å from the defect's middle, with z along the normal. Moments are Hirshfeld's. A small v is a vacancy.", "notes": ["In HSE06 and r²SCAN+rVV10 neutral Hf_ad is metastable, since the same atoms are lower as another defect, which is described at the end. No barrier between them was calculated, and no other neutral value is of that form.", "Hf_ad(-2) fits the model of its charge poorly, so its correction is less sure.", "In HSE06 the charge -2 is stable over less than 0.15 eV, which is within the method's error."], "host_values": {"lattice_constants_Å": {"HSE06": [3.776], "r²SCAN+rVV10": [3.751], "rev-vdW-DF2": [3.793]}, "bonds_in_HSE06_Å": {"Ga–Ga": [2.46], "Ga–Se": [2.47]}, "band_gap_eV": {"HSE06": 2.85, "screened hybrid": 3.74, "r²SCAN+rVV10": 2.59, "rev-vdW-DF2": 1.86, "r²SCAN+rVV10 with spin–orbit coupling": 2.57, "G₀W₀ from r²SCAN, on HSE06's structure": 3.68}, "valence_band_from_the_vacuum_eV": {"HSE06": -6.31, "screened hybrid": -6.79, "r²SCAN+rVV10": -6.08, "rev-vdW-DF2": -6.02, "r²SCAN+rVV10 with spin–orbit coupling": -6.06}, "static_screening_length_in_r²SCAN+rVV10_Å": 37.5, "carriers_trapped_by_the_perfect_sheet": {"about": "In the same cells and methods, the sheet with no defect was searched for a pair of holes or of electrons that traps itself, from joined atoms and broken bonds, and in HSE06 for a single carrier, from a few distortions. A positive depth means that they are lower trapped than in the band, and a negative one that the state is metastable. No barrier to trapping was calculated, and none of this was checked against a measurement.", "states": [{"carriers": "two electrons", "structure_in_HSE06": "One Ga lies 0.44 Å inwards and 0.91 Å sideways from a site of Ga, with 2 Ga at 2.42 and 2.65 Å and 2 Se at 2.49 Å. From it, that site's other neighbours are 1 Se at 3.48 Å. One Ga lies 0.45 Å inwards and 0.92 Å sideways from a site of Ga, with 2 Ga at 2.42 and 2.65 Å and 2 Se at 2.48 and 2.50 Å. From it, that site's other neighbours are 1 Se at 3.50 Å. Those two sites are 4.51 Å apart.", "transition": "(0/-2)", "below_the_conduction_band_eV": {"HSE06": -0.55, "screened hybrid": -0.11, "r²SCAN+rVV10": -0.57}}, {"carriers": "a hole", "structure_in_HSE06": "No bond is made or broken. The largest moment is 0.08 μB, on Se.", "transition": "(+1/0)", "above_the_valence_band_eV": {"HSE06": -0.27, "screened hybrid": 0.17}}, {"carriers": "two holes", "structure_in_HSE06": "Of the host's atoms, these have drawn apart: Ga–Ga from 2.46 to 4.26 Å.", "transition": "(+2/0)", "above_the_valence_band_eV": {"HSE06": -0.57, "screened hybrid": -0.21, "r²SCAN+rVV10": -0.91}}]}, "formation_energy_eV_per_formula_unit": {"HSE06": -1.42, "r²SCAN+rVV10": -1.26, "rev-vdW-DF2": -1.06}}, "formation_energy_when_neutral_eV": {"caution": "Some of these results are doubtful; see the notes after them.", "from hcp Hf": {"HSE06": 2.4, "r²SCAN+rVV10": 2.43, "rev-vdW-DF2": 2.14}, "notes_on_the_results": {"caution": ["In HSE06 the neutral adatom has moved one of the sheet's atoms 1.8 Å off its site, so this isn't a plain adatom's value. At the charge 0 the same atoms were 0.9 eV lower as another defect, in HSE06, which isn't counted."]}}, "energy_released_as_the_free_neutral_atom_joins_the_sheet_eV": {"HSE06": 3.71, "r²SCAN+rVV10": 4.26, "rev-vdW-DF2": 4.35}, "agreement_of_the_methods": "HSE06, r²SCAN+rVV10 and rev-vdW-DF2 agree on the sign of the formation energy from the elements, and span 0.29 eV, or 12% of the largest. HSE06, screened hybrid, r²SCAN+rVV10 and rev-vdW-DF2 agree on its charge at mid-gap. From the vacuum, the 4 functionals' (+2/+1) levels span 0.13 eV, or 5% of HSE06's gap. From the vacuum, the 4 functionals' (+1/0) levels span 0.10 eV, or 4% of HSE06's gap. From the vacuum, the 4 functionals' (0/-1) levels span 0.14 eV, or 5% of HSE06's gap. From the vacuum, the 4 functionals' (-1/-2) levels span 0.21 eV, or 7% of HSE06's gap. From the vacuum, the 4 functionals' (0/-2) levels span 0.16 eV, or 6% of HSE06's gap.", "states": [{"charge": 2, "method": "HSE06", "net_spin_μB": 0, "structure": "One Hf lies 0.88 Å beyond the sheet's outer plane of atoms, in line with a site of Ga along the normal, with 3 Se at 2.52 Å and 1 Ga at 2.54 Å. Of the host's atoms, these have drawn apart: Ga–Se from 2.47 to 3.11 Å, Ga–Se from 2.47 to 3.18 Å and Ga–Se from 2.47 to 3.19 Å.", "Bader_charges_e": ["Hf +1.72"], "charge_correction_eV": 3.08, "nearest_atoms": ["Hf 0.00 0.00 3.18", "Se 2.12 -1.25 2.66", "Se -2.12 -1.22 2.58", "Se -0.03 2.46 2.67", "Ga -0.01 -0.01 0.65"], "next_states_found": [{"higher_by_eV": {"HSE06": 0.07}, "net_spin_μB": 0, "structure": "One Hf lies 0.74 Å beyond the sheet's outer plane of atoms, in a hollow, with 3 Se at 2.51 (×2) and 2.53 Å and 3 Ga at 2.64 and 3.24 (×2) Å. Of the host's atoms, these have drawn apart: Ga–Se from 2.47 to 3.08 Å, Ga–Se from 2.47 to 3.22 Å and Ga–Se from 2.47 to 3.24 Å."}, {"higher_by_eV": {"HSE06": 0.82}, "net_spin_μB": 2, "structure": "One Se lies 1.34 Å outwards and 0.68 Å sideways from a site of Se, with 1 Hf at 2.42 Å and 1 Ga at 2.55 Å. From it, that site's other neighbours are 2 Ga at 3.87 Å. One Hf lies 0.43 Å beyond the sheet's outer plane of atoms, in a hollow, with 3 Se at 2.42 and 2.62 (×2) Å and 3 Ga at 2.80 (×2) and 3.36 Å."}]}, {"charge": 1, "method": "HSE06", "net_spin_μB": 1, "structure": "One Se lies 1.50 Å outwards and 0.76 Å sideways from a site of Se, with 1 Hf at 2.43 Å and 1 Ga at 2.56 Å. From it, that site's other neighbours are 2 Ga at 3.87 Å. One Hf lies 0.60 Å beyond the sheet's outer plane of atoms, with 3 Se at 2.43, 2.66 and 2.68 Å and 3 Ga at 2.69, 2.79 and 3.47 Å.", "largest_moments_μB": ["Hf 0.39", "Ga 0.19", "Ga 0.08", "Se 0.07"], "Bader_charges_e": ["Se -0.86", "Hf +1.62"], "charge_correction_eV": 0.75, "nearest_atoms": ["Se 0.84 0.54 3.89", "Hf -1.04 -0.65 2.91", "Ga 1.95 1.12 1.65", "Ga 0.30 -1.93 0.96", "Ga -1.59 1.29 0.98", "Se -1.72 -3.17 2.36", "Se -3.55 0.09 2.32", "Ga -3.64 -2.13 1.14", "Se 2.10 3.47 2.43", "Se 4.06 0.07 2.43", "Se 2.02 -3.12 2.31", "Se -1.69 3.33 2.34"], "next_states_found": [{"higher_by_eV": {"HSE06": 0.09}, "net_spin_μB": 1, "structure": "One Ga lies 0.75 Å inwards and 0.77 Å sideways from a site of Ga, with 1 Ga at 2.38 Å and 1 Hf at 2.56 Å. From it, that site's other neighbours are 3 Se at 3.28, 3.31 and 3.88 Å. One Hf lies 1.73 Å outwards and 0.12 Å sideways from a site of Ga, with 3 Se at 2.55 Å and 1 Ga at 2.56 Å."}]}, {"charge": 0, "method": "HSE06", "net_spin_μB": 0, "structure": "One Se lies 1.67 Å outwards and 0.77 Å sideways from a site of Se, with 1 Hf at 2.42 Å and 1 Ga at 2.59 Å. From it, that site's other neighbours are 2 Ga at 3.92 Å. One Hf lies 0.50 Å outwards and 1.31 Å sideways from a site of Se, with 3 Se at 2.42 and 2.73 (×2) Å and 4 Ga at 2.66 (×2), 3.28 and 3.50 Å. Around a taken site of Se, Ga–Ga has closed from 3.78 to 3.26 Å (×2).", "Bader_charges_e": ["Se -0.85", "Hf +1.62"], "nearest_atoms": ["Se 0.82 0.47 4.09", "Hf -0.98 -0.56 2.85", "Ga 1.69 0.97 1.69", "Ga 0.40 -1.95 1.04", "Ga -1.49 1.32 1.04", "Se -1.73 -3.14 2.38", "Se -3.59 0.07 2.38", "Ga -3.65 -2.10 1.18", "Se 1.99 3.39 2.42", "Se 3.93 0.03 2.42", "Ga 1.85 1.07 -0.89"], "next_states_found": [{"higher_by_eV": {"HSE06": 0.78}, "net_spin_μB": 0, "structure": "One Hf lies 0.59 Å beyond the sheet's outer plane of atoms, in line with a site of Ga along the normal, with 2 Ga at 2.49 and 3.21 Å and 3 Se at 2.56 (×2) and 2.58 Å. Of the host's atoms, these have drawn together: Ga–Ga from 3.78 to 2.58 Å. Of the host's atoms, these have drawn apart: Ga–Se from 2.47 to 2.93 Å, Ga–Se from 2.47 to 3.34 Å, Ga–Se from 2.47 to 3.69 Å and Ga–Se from 2.47 to 3.83 Å. The sheet bends by 0.2 Å across the cell."}]}, {"charge": -1, "method": "HSE06", "net_spin_μB": 1, "structure": "One Ga lies 0.19 Å inwards and 1.31 Å sideways from a site of Ga, with 2 Ga at 2.48 and 2.70 Å, 2 Se at 2.54 and 2.57 Å and 1 Hf at 2.95 Å. From it, that site's other neighbours are 1 Se at 3.74 Å. One Hf lies 0.40 Å beyond the sheet's outer plane of atoms, in line with a site of Ga along the normal, with 2 Ga at 2.46 and 2.95 Å and 3 Se at 2.58 and 2.62 (×2) Å. Of the host's atoms, these have drawn apart: Ga–Se from 2.47 to 3.63 Å, Ga–Se from 2.47 to 3.70 Å and Ga–Se from 2.47 to 3.95 Å. The sheet bends by 0.2 Å across the cell.", "largest_moments_μB": ["Hf 0.31", "Ga 0.28", "Se 0.05"], "Bader_charges_e": ["Ga +0.38", "Hf +1.63"], "charge_correction_eV": 0.69, "nearest_atoms": ["Ga 0.38 0.15 0.99", "Hf -2.04 -0.05 2.66", "Se 1.52 2.03 2.27", "Ga 1.49 -0.20 -1.20", "Ga -2.21 0.17 0.21", "Se 3.56 -1.19 2.43", "Se 0.10 -1.46 2.97", "Se -4.28 -1.38 2.86", "Se -2.12 2.56 2.95", "Ga -0.35 3.24 1.31", "Ga -0.19 -3.26 1.28", "Ga 3.49 3.10 1.24", "Ga 3.60 -3.28 1.33", "Ga 5.39 -0.17 1.33", "Ga -0.36 3.13 -1.22"]}, {"charge": -2, "method": "HSE06", "net_spin_μB": 0, "structure": "One Ga lies 0.19 Å inwards and 1.29 Å sideways from a site of Ga, with 2 Ga at 2.48 and 2.69 Å, 2 Se at 2.53 and 2.57 Å and 1 Hf at 3.00 Å. From it, that site's other neighbours are 1 Se at 3.74 Å. One Ga lies 0.20 Å inwards and 1.37 Å sideways from a site of Ga, with 2 Ga at 2.49 and 2.70 Å, 2 Se at 2.55 and 2.61 Å and 1 Hf at 2.92 Å. From it, that site's other neighbours are 1 Se at 3.79 Å. One Hf lies 0.38 Å beyond the sheet's outer plane of atoms, in line with a site of Ga along the normal, with 3 Ga at 2.46, 2.92 and 3.00 Å and 3 Se at 2.57, 2.62 and 2.64 Å. Those two sites are 6.54 Å apart, in one plane of atoms. Of the host's atoms, these have drawn apart: Ga–Se from 2.47 to 3.62 Å, Ga–Se from 2.47 to 3.82 Å and Ga–Se from 2.47 to 3.97 Å. The sheet bends by 0.2 Å across the cell.", "Bader_charges_e": ["Ga +0.42", "Ga +0.37", "Hf +1.66"], "charge_correction_eV": 2.83, "nearest_atoms": ["Ga -1.96 0.95 0.96", "Ga 1.84 -0.84 0.96", "Hf -0.56 -1.11 2.62", "Se -4.21 0.96 2.20", "Se 3.04 1.00 2.24", "Ga 2.98 -1.21 -1.22", "Ga -0.70 -1.29 0.17", "Se 5.06 -2.20 2.41", "Ga -2.30 2.04 -1.25", "Se -2.50 4.35 2.43", "Se -0.56 1.49 2.99", "Se 1.60 -2.46 2.98", "Se -2.83 -2.43 2.88", "Ga 1.12 2.23 1.32", "Ga -4.34 -1.27 1.26", "Ga 1.30 -4.24 1.28", "Ga -6.16 2.12 1.21", "Ga 5.00 2.07 1.23", "Ga 5.09 -4.31 1.33", "Ga 1.13 2.07 -1.22", "Ga 6.89 -1.20 1.32", "Ga -4.29 5.41 1.32", "Ga -0.71 5.44 1.32"], "next_states_found": [{"higher_by_eV": {"HSE06": 2.89}, "net_spin_μB": 6, "structure": "One Se lies 1.12 Å outwards and 0.45 Å sideways from a site of Se, with 1 Hf at 2.54 Å and 1 Ga at 2.64 Å. From it, that site's other neighbours are 2 Ga at 3.04 Å. One Hf lies 0.35 Å beyond the sheet's outer plane of atoms, in a hollow, with 3 Se at 2.54 and 2.56 (×2) Å and 3 Ga at 2.81 and 2.86 (×2) Å. Around a taken site of Se, Ga–Ga has closed from 3.78 to 2.84 Å and Ga–Ga has closed from 3.78 to 2.85 Å. Of the host's atoms, these have drawn apart: Ga–Se from 2.47 to 3.80 Å and Ga–Se from 2.47 to 3.81 Å. The sheet bends by 0.2 Å across the cell."}]}], "lowest_neutral_shapes_of_the_search": [{"method": "r²SCAN+rVV10, roughly, in the small cell", "above_the_lowest_eV": 0.0, "net_spin_μB": 0, "structure": "One Se lies 1.78 Å outwards and 0.74 Å sideways from a site of Se, with 1 Hf at 2.39 Å and 1 Ga at 2.69 Å. From it, that site's other neighbours are 2 Ga at 3.95 Å. One Hf lies 0.52 Å outwards and 1.26 Å sideways from a site of Se, with 3 Se at 2.39 and 2.71 (×2) Å and 4 Ga at 2.66 (×2), 3.10 and 3.55 Å. Around a taken site of Se, Ga–Ga has closed from 3.75 to 3.03 Å (×2)."}, {"method": "r²SCAN+rVV10, roughly, in the small cell", "above_the_lowest_eV": 0.82, "net_spin_μB": 0, "structure": "One Se lies 0.83 Å outwards and 0.61 Å sideways from a site of Se, with 2 Ga at 2.52 and 2.62 Å and 1 Hf at 2.53 Å. From it, that site's other neighbours are 1 Ga at 3.72 Å. One Hf lies 0.64 Å beyond the sheet's outer plane of atoms, in line with a site of Ga along the normal, with 2 Ga at 2.47 and 3.17 Å and 3 Se at 2.53, 2.56 and 2.58 Å. Of the host's atoms, these have drawn together: Ga–Ga from 3.75 to 2.58 Å. Of the host's atoms, these have drawn apart: Ga–Se from 2.46 to 3.20 Å and Ga–Se from 2.46 to 3.77 Å. The sheet bends by 0.2 Å across the cell."}, {"method": "r²SCAN+rVV10, roughly, in the small cell", "above_the_lowest_eV": 1.05, "net_spin_μB": 2, "structure": "One Hf lies 0.44 Å beyond the sheet's outer plane of atoms, in line with a site of Ga along the normal, with 1 Ga at 2.45 Å and 3 Se at 2.58 Å. Of the host's atoms, these have drawn apart: Ga–Se from 2.46 to 3.67 Å and Ga–Se from 2.46 to 3.68 Å (×2)."}], "the_same_neutral_atoms_as_another_defect": {"lower_by_eV": {"HSE06": 0.89, "r²SCAN+rVV10": 0.89}, "method": "HSE06", "net_spin_μB": 0, "structure": "One Ga lies 0.44 Å from the sheet's middle plane, in a hollow, with 4 Ga at 2.41, 2.50 and 2.62 (×2) Å and 1 Hf at 2.64 Å. One Ga lies 1.35 Å outwards and 0.36 Å sideways from a site of Ga, with 3 Se at 2.43 (×2) and 2.48 Å, 1 Ga at 2.50 Å and 1 Hf at 2.94 Å. From it, that site's other neighbours are 1 Ga at 4.24 Å. One Se lies 1.99 Å outwards and 0.40 Å sideways from a site of Se, with 1 Ga at 2.43 Å and 1 Hf at 2.48 Å. From it, that site's other neighbours are 1 Ga at 4.16 Å. One Hf lies 1.07 Å outwards and 0.72 Å sideways from a site of Ga, with 3 Se at 2.48, 2.62 and 2.65 Å and 4 Ga at 2.64, 2.94, 3.22 and 3.46 Å. The sheet bends by 0.3 Å across the cell."}, "run_times": ["r²SCAN+rVV10 single point in our DFT code (48 atoms): 17 s on 4 vCPUs (AMD EPYC).", "r²SCAN+rVV10 rough relaxations of the search, up to eight in turn, in our DFT code, 21 runs (49 atoms): 64 to 12,369 s each on 4 vCPUs (AMD EPYC 9755).", "relaxations with a learned potential, and not DFT (49 atoms): 2 s on one shared H100.", "r²SCAN+rVV10 single point in our DFT code, 7 runs (144 to 145 atoms): 64 to 416 s each on 16 vCPUs (AMD EPYC, AMD EPYC 9755).", "r²SCAN+rVV10 relaxation in our DFT code, 10 runs (145 atoms): 241 to 576 s each on 16 vCPUs (AMD EPYC 9755, Intel Xeon 6975P-C).", "HSE06 single point in our DFT code (144 atoms): 14 s on one H200.", "HSE06 relaxation in our DFT code, 19 runs (145 atoms): 17 to 49 s each on one H100.", "r²SCAN+rVV10 search for a lower electronic state in our DFT code, 6 runs (145 atoms): 532 to 1,171 s each on 16 vCPUs (AMD EPYC 9755).", "HSE06 search for a lower electronic state in our DFT code, 8 runs (145 atoms): 50 to 66 s each on one H100.", "screened hybrid single point in our DFT code (144 atoms): 48 s on one H200.", "screened hybrid single point with a search for a lower electronic state in our DFT code, 5 runs (145 atoms): 65 to 189 s each on one H100.", "rev-vdW-DF2 single point in our DFT code (144 atoms): 47 s on 16 vCPUs (AMD EPYC).", "rev-vdW-DF2 relaxation with a search for a lower electronic state in our DFT code, 5 runs (145 atoms): 240 to 797 s each on 16 vCPUs (AMD EPYC 9755).", "r²SCAN+rVV10 spin–orbit single point in our DFT code (144 atoms): 16 s on one H200.", "r²SCAN+rVV10 spin–orbit single point with a search for a lower electronic state in our DFT code, 5 runs (145 atoms): 26 to 58 s each on one H100."]}